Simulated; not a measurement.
{"formula": "Ba3NiTa2O9", "space_group": "P-3m1", "property": "relaxed structure and ground state", "method": {"name": "PBE+D3", "program": "dft", "in_general": "The crystal is relaxed with density functional theory in a plane-wave PAW code, using PBE+D3, with spin. That is PBE, a GGA functional, with the D3(BJ) correction for dispersion forces. DFT starts from a learned potential's guess (PET-MAD or PET-OMat) where that lies near the starting structure, and from the starting structure too where the guess goes far. A few collinear magnetic orders are tried wherever a moment survives, and the relaxation keeps the starting symmetry unless such an order lowers it. All this is at 0 K, for perfectly ordered crystals, without zero-point energy, spin–orbit coupling or a Hubbard U."}, "values": {"volume_Å3_per_atom": 13.56, "density_g_per_cm3": 7.97, "formation_energy_eV_per_atom": -2.793, "band_gap_eV": 1.73, "least_direct_gap_eV": 1.73, "magnetic_order": "antiferromagnetic", "net_spin_moment_μB_per_formula_unit": 0.0, "largest_atomic_spin_moment_μB": 1.59}, "structure": {"cell": {"a": 5.757, "c": 7.086}, "sites": [["Ba", "1a", 0, 0, 0], ["Ba", "2d", "1/3", "2/3", 0.3394], ["Ni", "1b", 0, 0, 0.5], ["Ta", "2d", "1/3", "2/3", 0.8229], ["O", "3e", 0.5, 0, 0], ["O", "6i", 0.1704, 0.8296, 0.674]], "relaxed_in": "PBE+D3", "starting_structure": "a measured one from the Crystallography Open Database", "before_relaxation": {"space_group": "P-3m1", "cell": {"a": 5.755, "c": 7.075}, "sites": [["Ba", "1a", 0, 0, 0], ["Ba", "2d", "1/3", "2/3", 0.3365], ["Ni", "1b", 0, 0, 0.5], ["Ta", "2d", "1/3", "2/3", 0.8226], ["O", "3e", 0.5, 0, 0], ["O", "6i", 0.1695, 0.8305, 0.6743]]}}, "measured": ["Measured at an unlisted temperature: a = 5.755 Å and c = 7.075 Å (Lufaso, Chemistry of Materials, 2004; COD 4000402). The relaxed volume is 0.2% larger. In the measured cell, the relaxed fractional coordinates put every atom within 0.03 Å of its measured place."], "notes_on_the_results": {"notes": ["Relaxed Ba₃NiTa₂O₉: space group P-3m1, 15 atoms in the primitive cell, 13.56 Å³ per atom, 7.97 g/cm³", "Neighbours: Ba1 has 12 O (6 at 2.87 and 6 at 2.88 Å) [BaO₁₂ cuboctahedron]. Ba2 has 12 O (3 at 2.87, 6 at 2.88 and 3 at 2.92 Å) [BaO₁₂ cuboctahedron]. Ni has 6 O at 2.10 Å [NiO₆ octahedron]. Ta has 6 O (3 at 1.94 and 3 at 2.08 Å) [TaO₆ octahedron]. O1 has 2 Ta at 2.08 Å (180° apart) and 4 Ba (2 at 2.88 and 2 at 2.92 Å). O2 has 1 Ta at 1.94 Å, 1 Ni at 2.10 Å (Ta–O–Ni 177°) and 4 Ba (2 at 2.87 and 2 at 2.88 Å). The shortest Ba–Ta distance is 3.43 Å and Ba–Ni 3.51 Å.", "Formation energy: −2.793 eV per atom, from bcc Ba (space group Im-3m), ferromagnetic fcc Ni (space group Fm-3m), bcc Ta (space group Im-3m) and O₂ molecules.", "Magnetism: antiferromagnetic, with no net moment. Spins are opposed in 2/3 of the Ni–Ni pairs at 5.76 Å and in none at 7.09 Å. The spins form alternating (100) layers, 5.0 Å apart. The moments within atomic spheres, whose radii are about 0.4 of each atom's shortest bond and so grow with it, are Ni ±1.59, O2 ±0.05 μB.", "This is the lowest state found from five collinear starts. On the structure relaxed from parallel spins, rougher runs with fewer k-points give the states these energies in meV per Ni, by the share of Ni–Ni pairs that are opposed: this order (2/3 at 5.76 Å and none at 7.09 Å), −5.2; none at 5.76 Å and all at 7.09 Å, −2.7; 2/3 at 5.76 Å and all at 7.09 Å, −2.0; parallel, 0. With the full k-points, and relaxed only where that promised a gain, this state lies 2.9 meV per Ni below parallel spins. This order promised next to none, so its structure is the one to which the parallel start relaxed. The list leaves out the state without moments, which lies at +1024.", "Band gap (PBE+D3): 1.73 eV, direct. That is in the zone of the magnetic cell, which is twice as large as the crystal's primitive cell and folds its bands."]}, "run_times": {"this_calculation": ["PBE+D3 single point, 9 runs: from 4 s (15 atoms, 36 k-points, light settings) to 42 s (15 atoms, 288 k-points, spin-polarised) on 4 vCPUs, summing to 3.3 min.", "PBE+D3 single point (30 atoms, 144 k-points, spin-polarised): 48 s on 16 vCPUs (AMD EPYC).", "PBE+D3 relaxation (15 atoms, 4×4×4 k-mesh, spin-polarised, 6 steps): 26 s on 4 vCPUs (Intel Xeon).", "PBE+D3 single point (30 atoms, 96 k-points, spin-polarised): 94 s on 16 vCPUs (AMD EPYC).", "PBE+D3 single point with band energies, 2 runs (30 atoms, 144 k-points, spin-polarised): 27 s (bands at 72 k-points) and 53 s (bands at 36 k-points) on 16 vCPUs (AMD EPYC).", "s-dftd3, D3 dispersion energies at several volumes (15 atoms): 1 s on 4 vCPUs (AMD EPYC).", "Together these used 74 vCPU-minutes."]}}